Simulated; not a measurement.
{"series": "Ca on Al's site in different crystals", "what_changes": "the host, in order of its band gap", "about": "These values are gathered from the members' own records, and the series may have further members that aren't given here. A pair of members is compared in the methods that have both. The methods disagree on it if two put it in opposite orders, each by more than any stated margin, and it's otherwise too close to tell if one is within that margin. Signs are counted likewise. A percentage is null where the mean size is within the margin. Agreement between methods doesn't show that they're right.", "quantities": [{"quantity": "the donor level, at which it stops being positive, in eV below the conduction-band bottom", "methods_and_checks": ["Each member is one guest atom in a supercell at one k-point, corrected for the cell's size, and usually by a larger cell in r²SCAN, which in narrow gaps has four. With VASP its structures were searched for in PBEsol and relaxed in r²SCAN, with rVV10 where that is named. The hybrids HSE06 and DD-RSH-CAM, in our DFT code, start mainly from those and from each other's, and r²SCAN's levels are set against HSE06's band edges, so the three aren't independent. Spin–orbit coupling is left out. Where an element has several sites, members may be on different ones. A value that isn't settled is left out, and the members' own records have further doubts. On 104 measured levels r²SCAN was 14% of the gap off on average, which passed our mark. It missed on 3d metals on a site and in Ge. On 105 measured levels HSE06 was 13% of the gap off on average, which passed our mark. It missed on 3d metals on a site, on interstitials and in Ge. On 98 measured levels DD-RSH-CAM was 16% of the gap off on average, which passed our mark. It missed on 3d metals on a site, on interstitials, in Ge, on single acceptors, on interstitial hydrogen and on 3d metals. The tests of the method as it's run here weren't blind: the calculation, and our rules for which values count, were refined after results on those cases had been seen, though nothing was fitted to them. In earlier blind tests against measurement, all three passed our mark on hydrogen and missed it on single donors, and r²SCAN passed it on 3d metals and missed it on single acceptors. A level in the gap is never negative, so the tally of signs says nothing here."], "members": [{"member": "In3AlAs4 (P-43m)", "note": "None is counted, though there may be one, in each method. It has no larger supercell."}, {"member": "GaAlSb2 (P-4m2)", "note": "None was found in each method."}, {"member": "Al2SbAs (P-4m2)", "note": "None is counted, though there may be one, in r²SCAN+rVV10. It has no larger supercell.", "HSE06": 1.27, "DD-RSH-CAM": 1.29}, {"member": "Ga7AlAs8 (F-43m)", "note": "None was found in r²SCAN and HSE06. It isn't settled in DD-RSH-CAM."}, {"member": "Al4Sb3As (P-43m)", "note": "None was found in each method. It has no larger supercell."}, {"member": "Ga3AlAs4 (P-43m)", "note": "None is counted, though there may be one, in each method."}, {"member": "Al8SbAs7 (F-43m)", "note": "None was found in each method."}, {"member": "AlSb (F-43m)", "note": "None was found in HSE06.", "r²SCAN+rVV10": 1.65, "DD-RSH-CAM": 1.76}, {"member": "AlAs (F-43m)", "note": "It isn't settled in r²SCAN.", "HSE06": 1.89, "DD-RSH-CAM": 1.91}, {"member": "InAl3As4 (P-43m)", "note": "None is counted, though there may be one, in each method."}, {"member": "Ga3AlP4 (P-43m)", "note": "None is counted, though there may be one, in each method."}, {"member": "InAlP2 (P-4m2)", "note": "None is counted, though there may be one, in each method."}, {"member": "AlP (F-43m)", "note": "It isn't settled in r²SCAN.", "HSE06": 2.08, "DD-RSH-CAM": 2.15}, {"member": "GaAl3P4 (P-43m)", "note": "None is counted, though there may be one, in r²SCAN and HSE06.", "DD-RSH-CAM": 2.36}, {"member": "InAl3P4 (P-43m)", "note": "None is counted, though there may be one, in r²SCAN and HSE06. It isn't settled in DD-RSH-CAM."}, {"member": "InAl7N8 (Cm)", "note": "None is counted, though there may be one, in r²SCAN. In HSE06 and DD-RSH-CAM a state came from a start with a further trapped hole, which r²SCAN wasn't given.", "HSE06": 4.3, "DD-RSH-CAM": 4.39}, {"member": "LaAlO3 (R-3c)", "note": "None is counted, though there may be one, in r²SCAN. It has no larger supercell. In HSE06 and DD-RSH-CAM a state came from a start with a further trapped hole, which r²SCAN wasn't given.", "HSE06": 4.98, "DD-RSH-CAM": 5.18}, {"member": "GaAl7N8 (Cm)", "note": "None is counted, though there may be one, in r²SCAN.", "HSE06": 4.83, "DD-RSH-CAM": 4.96}, {"member": "ScAl7N8 (Cm)", "note": "None is counted, though there may be one, in r²SCAN. In HSE06 and DD-RSH-CAM a state came from a start with a further trapped hole, which r²SCAN wasn't given.", "HSE06": 4.9, "DD-RSH-CAM": 4.96}, {"member": "AlN (P6_3mc)", "note": "None is counted, though there may be one, in r²SCAN.", "HSE06": 5.13, "DD-RSH-CAM": 5.25}, {"member": "Y3Al5O12 (Ia-3d)", "note": "It is (+1/−1) in HSE06 and DD-RSH-CAM. It isn't settled in r²SCAN.", "HSE06": 5.4, "DD-RSH-CAM": 6.0}, {"member": "MgAl2O4 (Fd-3m)", "note": "None is counted, though there may be one, in r²SCAN.", "HSE06": 6.83, "DD-RSH-CAM": 7.33}, {"member": "Al2O3 (R-3c)", "note": "None is counted, though there may be one, in r²SCAN. It was also given starting structures that our other runs suggested, which other members may have lacked.", "HSE06": 7.54, "DD-RSH-CAM": 8.01}, {"member": "AlF3 (R-3c)", "note": "None is counted, though there may be one, in r²SCAN. In DD-RSH-CAM a state came from a start with a further trapped hole, which r²SCAN wasn't given.", "HSE06": 9.76, "DD-RSH-CAM": 11.6}], "agreement": {"margin": 0.05, "all methods": {"on_each_member's_sign": {"agree": 13, "disagree": 0}, "on_each_pair's_order": {"agree": 65, "disagree": 0, "too_close_to_tell": 1}}, "HSE06 against DD-RSH-CAM": {"on_each_member's_sign": {"agree": 12, "disagree": 0}, "on_each_pair's_order": {"agree": 65, "disagree": 0, "too_close_to_tell": 1}, "mean_difference": -0.343, "mean_absolute_difference_as_percent_of_the_mean_size": 6.5, "mean_absolute_difference_in_changes_between_members_as_percent_of_their_mean_size": 14.3}}}, {"quantity": "the acceptor level, at which it turns negative, in eV above the valence-band top", "methods_and_checks": ["Each member is one guest atom in a supercell at one k-point, corrected for the cell's size, and usually by a larger cell in r²SCAN, which in narrow gaps has four. With VASP its structures were searched for in PBEsol and relaxed in r²SCAN, with rVV10 where that is named. The hybrids HSE06 and DD-RSH-CAM, in our DFT code, start mainly from those and from each other's, and r²SCAN's levels are set against HSE06's band edges, so the three aren't independent. Spin–orbit coupling is left out. Where an element has several sites, members may be on different ones. A value that isn't settled is left out, and the members' own records have further doubts. On 104 measured levels r²SCAN was 14% of the gap off on average, which passed our mark. It missed on 3d metals on a site and in Ge. On 105 measured levels HSE06 was 13% of the gap off on average, which passed our mark. It missed on 3d metals on a site, on interstitials and in Ge. On 98 measured levels DD-RSH-CAM was 16% of the gap off on average, which passed our mark. It missed on 3d metals on a site, on interstitials, in Ge, on single acceptors, on interstitial hydrogen and on 3d metals. The tests of the method as it's run here weren't blind: the calculation, and our rules for which values count, were refined after results on those cases had been seen, though nothing was fitted to them. In earlier blind tests against measurement, all three passed our mark on hydrogen and missed it on single donors, and r²SCAN passed it on 3d metals and missed it on single acceptors. A level in the gap is never negative, so the tally of signs says nothing here."], "members": [{"member": "In3AlAs4 (P-43m)", "note": "A hydrogen-like model gives it in HSE06. A spread carrier makes it less sure in DD-RSH-CAM. It isn't settled in r²SCAN+rVV10. It has no larger supercell.", "HSE06": 0.04, "DD-RSH-CAM": 0.04}, {"member": "GaAlSb2 (P-4m2)", "note": "It is probably shallower than is given in r²SCAN+rVV10. A spread carrier makes it less sure in HSE06 and DD-RSH-CAM.", "r²SCAN+rVV10": 0.08, "HSE06": 0.17, "DD-RSH-CAM": 0.2}, {"member": "Al2SbAs (P-4m2)", "note": "It isn't settled in r²SCAN+rVV10. It has no larger supercell.", "HSE06": 0.38, "DD-RSH-CAM": 0.46}, {"member": "Ga7AlAs8 (F-43m)", "note": "A spread carrier makes it less sure in HSE06 and DD-RSH-CAM.", "r²SCAN": 0.18, "HSE06": 0.28, "DD-RSH-CAM": 0.36}, {"member": "Al4Sb3As (P-43m)", "note": "It has no larger supercell.", "r²SCAN+rVV10": 0.3, "HSE06": 0.18, "DD-RSH-CAM": 0.25}, {"member": "Ga3AlAs4 (P-43m)", "note": "It rests on a trapped carrier's orbital in r²SCAN.", "r²SCAN": 0.32, "HSE06": 0.2, "DD-RSH-CAM": 0.27}, {"member": "Al8SbAs7 (F-43m)", "note": "A hydrogen-like model gives it in r²SCAN. A spread carrier makes it less sure in HSE06 and DD-RSH-CAM.", "r²SCAN": 0.08, "HSE06": 0.11, "DD-RSH-CAM": 0.21}, {"member": "AlSb (F-43m)", "r²SCAN+rVV10": 0.39, "HSE06": 0.13, "DD-RSH-CAM": 0.23}, {"member": "AlAs (F-43m)", "note": "It rests on a trapped carrier's orbital in r²SCAN.", "r²SCAN": 0.63, "HSE06": 0.44, "DD-RSH-CAM": 0.57}, {"member": "InAl3As4 (P-43m)", "note": "It rests on a trapped carrier's orbital in r²SCAN.", "r²SCAN": 0.38, "HSE06": 0.22, "DD-RSH-CAM": 0.31}, {"member": "Ga3AlP4 (P-43m)", "note": "It rests on a trapped carrier's orbital in r²SCAN.", "r²SCAN": 0.42, "HSE06": 0.29, "DD-RSH-CAM": 0.39}, {"member": "InAlP2 (P-4m2)", "note": "It rests on a trapped carrier's orbital in r²SCAN. It isn't settled in HSE06.", "r²SCAN": 0.3, "DD-RSH-CAM": 0.25}, {"member": "AlP (F-43m)", "note": "It rests on a trapped carrier's orbital in r²SCAN.", "r²SCAN": 0.78, "HSE06": 0.57, "DD-RSH-CAM": 0.72}, {"member": "GaAl3P4 (P-43m)", "note": "It rests on a trapped carrier's orbital in r²SCAN.", "r²SCAN": 0.6, "HSE06": 0.43, "DD-RSH-CAM": 0.55}, {"member": "InAl3P4 (P-43m)", "note": "It rests on a trapped carrier's orbital in r²SCAN. It isn't settled in DD-RSH-CAM.", "r²SCAN": 0.53, "HSE06": 0.36}, {"member": "InAl7N8 (Cm)", "note": "It rests on a trapped carrier's orbital in r²SCAN. In HSE06 and DD-RSH-CAM a state came from a start with a further trapped hole, which r²SCAN wasn't given.", "r²SCAN": 1.18, "HSE06": 0.85, "DD-RSH-CAM": 1.45}, {"member": "Al7BN8 (Cm)", "note": "It rests on a trapped carrier's orbital in r²SCAN. It isn't settled in HSE06 and DD-RSH-CAM.", "r²SCAN": 1.48}, {"member": "LaAlO3 (R-3c)", "note": "It rests on a trapped carrier's orbital in r²SCAN. It has no larger supercell. In HSE06 and DD-RSH-CAM a state came from a start with a further trapped hole, which r²SCAN wasn't given.", "r²SCAN": 0.91, "HSE06": 0.58, "DD-RSH-CAM": 1.36}, {"member": "GaAl7N8 (Cm)", "note": "It rests on a trapped carrier's orbital in r²SCAN.", "r²SCAN": 1.37, "HSE06": 0.95, "DD-RSH-CAM": 1.6}, {"member": "ScAl7N8 (Cm)", "note": "It rests on a trapped carrier's orbital in r²SCAN. In HSE06 and DD-RSH-CAM a state came from a start with a further trapped hole, which r²SCAN wasn't given.", "r²SCAN": 1.37, "HSE06": 1.04, "DD-RSH-CAM": 1.65}, {"member": "AlN (P6_3mc)", "note": "It rests on a trapped carrier's orbital in r²SCAN.", "r²SCAN": 1.43, "HSE06": 1.01, "DD-RSH-CAM": 1.69}, {"member": "Y3Al5O12 (Ia-3d)", "note": "It is (+1/−1) in HSE06 and DD-RSH-CAM. It rests on a trapped carrier's orbital in r²SCAN.", "r²SCAN": 1.21, "HSE06": 0.89, "DD-RSH-CAM": 2.08}, {"member": "MgAl2O4 (Fd-3m)", "note": "It rests on a trapped carrier's orbital in r²SCAN.", "r²SCAN": 1.69, "HSE06": 0.81, "DD-RSH-CAM": 2.37}, {"member": "Al2O3 (R-3c)", "note": "It rests on a trapped carrier's orbital in r²SCAN. It was also given starting structures that our other runs suggested, which other members may have lacked.", "r²SCAN": 1.85, "HSE06": 0.95, "DD-RSH-CAM": 2.19}, {"member": "AlF3 (R-3c)", "note": "It rests on a trapped carrier's orbital in r²SCAN. In DD-RSH-CAM a state came from a start with a further trapped hole, which r²SCAN wasn't given.", "r²SCAN": 3.06, "HSE06": 1.25, "DD-RSH-CAM": 4.55}], "agreement": {"margin": 0.05, "all methods": {"on_each_member's_sign": {"agree": 23, "disagree": 0, "too_close_to_tell": 1}, "on_each_pair's_order": {"agree": 228, "disagree": 13, "too_close_to_tell": 24}}, "DD-RSH-CAM against HSE06": {"on_each_member's_sign": {"agree": 21, "disagree": 0, "too_close_to_tell": 1}, "on_each_pair's_order": {"agree": 199, "disagree": 10, "too_close_to_tell": 22}, "mean_difference": 0.533, "mean_absolute_difference_as_percent_of_the_mean_size": 99.7, "mean_absolute_difference_in_changes_between_members_as_percent_of_their_mean_size": 164.1}, "r²SCAN against HSE06": {"on_each_member's_sign": {"agree": 18, "disagree": 0}, "on_each_pair's_order": {"agree": 135, "disagree": 8, "too_close_to_tell": 10}, "mean_difference": 0.376, "mean_absolute_difference_as_percent_of_the_mean_size": 62.5, "mean_absolute_difference_in_changes_between_members_as_percent_of_their_mean_size": 102.9}, "r²SCAN+rVV10 against HSE06": {"on_each_member's_sign": {"agree": 3, "disagree": 0}, "on_each_pair's_order": {"agree": 0, "disagree": 0, "too_close_to_tell": 3}, "mean_difference": 0.0967, "mean_absolute_difference_as_percent_of_the_mean_size": 97.9, "mean_absolute_difference_in_changes_between_members_as_percent_of_their_mean_size": null}}}, {"quantity": "formation energy from the elements at 0 K, with the Fermi level in mid-gap, in eV", "methods_and_checks": ["The guest comes from its element at 0 K, and any atom that it replaces returns to its own, so no compound limits their chemical potentials. The Fermi level is in the middle of HSE06's gap, and each method has its own lowest charge there. The elements have r²SCAN's structures and magnetic orders in each method, but for weak moments and moves worth under 0.05 eV, and any change that r²SCAN found in a larger supercell is added in each. Unless it's noted otherwise, the r²SCAN and rev-vdW-DF2 values are VASP's, shifted by our DFT code's difference from it on single points in r²SCAN. The HSE06 value comes from the same code and supercells as its levels, with no dispersion forces. The rev-vdW-DF2 value comes from single points in VASP on r²SCAN's structures and spins, at each charge within 0.5 eV of the lowest in r²SCAN. HSE06's and rev-vdW-DF2's formation energies haven't been checked against measurements."], "members": [{"member": "In3AlAs4 (P-43m)", "note": "It has no larger supercell.", "r²SCAN+rVV10": 0.12, "HSE06": 0.39, "rev-vdW-DF2": 0.39}, {"member": "GaAlSb2 (P-4m2)", "r²SCAN+rVV10": 0.34, "HSE06": 0.64, "rev-vdW-DF2": 0.21}, {"member": "Al2SbAs (P-4m2)", "note": "It has no larger supercell.", "r²SCAN+rVV10": 0.12, "HSE06": 0.32, "rev-vdW-DF2": 0.28}, {"member": "Ga7AlAs8 (F-43m)", "r²SCAN": 0.74, "HSE06": 0.98, "rev-vdW-DF2": 0.85}, {"member": "Al4Sb3As (P-43m)", "note": "It has no larger supercell.", "r²SCAN+rVV10": 0.04, "HSE06": 0.21, "rev-vdW-DF2": 0.21}, {"member": "Ga3AlAs4 (P-43m)", "r²SCAN": 0.66, "HSE06": 0.89, "rev-vdW-DF2": 0.81}, {"member": "Al8SbAs7 (F-43m)", "r²SCAN": 0.15, "HSE06": 0.31, "rev-vdW-DF2": 0.35}, {"member": "AlSb (F-43m)", "r²SCAN+rVV10": 0.05, "HSE06": 0.15, "rev-vdW-DF2": 0.13}, {"member": "AlAs (F-43m)", "r²SCAN": 0.56, "HSE06": 0.76, "rev-vdW-DF2": 0.69}, {"member": "InAl3As4 (P-43m)", "r²SCAN": 0.1, "HSE06": 0.28, "rev-vdW-DF2": 0.28}, {"member": "Ga3AlP4 (P-43m)", "r²SCAN": 1.2, "HSE06": 1.36, "rev-vdW-DF2": 1.22}, {"member": "InAlP2 (P-4m2)", "r²SCAN": 0.3, "rev-vdW-DF2": 0.37}, {"member": "AlP (F-43m)", "r²SCAN": 1.22, "HSE06": 1.33, "rev-vdW-DF2": 1.22}, {"member": "GaAl3P4 (P-43m)", "r²SCAN": 1.18, "HSE06": 1.3, "rev-vdW-DF2": 1.2}, {"member": "InAl3P4 (P-43m)", "r²SCAN": 0.69, "HSE06": 0.79, "rev-vdW-DF2": 0.74}, {"member": "InAl7N8 (Cm)", "note": "In HSE06 and DD-RSH-CAM a state came from a start with a further trapped hole, which r²SCAN wasn't given.", "r²SCAN": 2.79, "HSE06": 2.84, "rev-vdW-DF2": 2.66}, {"member": "Al7BN8 (Cm)", "r²SCAN": 3.02, "HSE06": 3.07, "rev-vdW-DF2": 2.82}, {"member": "LaAlO3 (R-3c)", "note": "The shift of VASP's values is 0.20 eV downwards. It has no larger supercell. In HSE06 and DD-RSH-CAM a state came from a start with a further trapped hole, which r²SCAN wasn't given.", "r²SCAN": 3.83, "HSE06": 3.74, "rev-vdW-DF2": 3.53}, {"member": "GaAl7N8 (Cm)", "r²SCAN": 3.15, "HSE06": 3.21, "rev-vdW-DF2": 2.98}, {"member": "ScAl7N8 (Cm)", "note": "In HSE06 and DD-RSH-CAM a state came from a start with a further trapped hole, which r²SCAN wasn't given.", "r²SCAN": 2.41, "HSE06": 2.5, "rev-vdW-DF2": 2.25}, {"member": "AlN (P6_3mc)", "r²SCAN": 3.08, "HSE06": 3.14, "rev-vdW-DF2": 2.89}, {"member": "Y3Al5O12 (Ia-3d)", "r²SCAN": 2.27, "HSE06": 2.3, "rev-vdW-DF2": 2.08}, {"member": "MgAl2O4 (Fd-3m)", "r²SCAN": 2.61, "HSE06": 2.66, "rev-vdW-DF2": 2.49}, {"member": "Al2O3 (R-3c)", "note": "It was also given starting structures that our other runs suggested, which other members may have lacked.", "r²SCAN": 2.49, "HSE06": 2.47, "rev-vdW-DF2": 2.41}, {"member": "AlF3 (R-3c)", "note": "The shift of VASP's values is 0.24 eV downwards. In DD-RSH-CAM a state came from a start with a further trapped hole, which r²SCAN wasn't given.", "r²SCAN": 2.0, "HSE06": 2.02, "rev-vdW-DF2": 1.6}], "agreement": {"margin": 0.1, "all methods": {"on_each_member's_sign": {"agree": 22, "disagree": 0, "too_close_to_tell": 3}, "on_each_pair's_order": {"agree": 263, "disagree": 2, "too_close_to_tell": 30}}, "HSE06 against rev-vdW-DF2": {"on_each_member's_sign": {"agree": 24, "disagree": 0}, "on_each_pair's_order": {"agree": 251, "disagree": 2, "too_close_to_tell": 23}, "mean_difference": 0.14, "mean_absolute_difference_as_percent_of_the_mean_size": 10.1, "mean_absolute_difference_in_changes_between_members_as_percent_of_their_mean_size": 11.4}, "r²SCAN against rev-vdW-DF2": {"on_each_member's_sign": {"agree": 19, "disagree": 0, "too_close_to_tell": 1}, "on_each_pair's_order": {"agree": 175, "disagree": 0, "too_close_to_tell": 15}, "mean_difference": 0.0505, "mean_absolute_difference_as_percent_of_the_mean_size": 8.6, "mean_absolute_difference_in_changes_between_members_as_percent_of_their_mean_size": 16.3}, "r²SCAN+rVV10 against rev-vdW-DF2": {"on_each_member's_sign": {"agree": 3, "disagree": 0, "too_close_to_tell": 2}, "on_each_pair's_order": {"agree": 0, "disagree": 1, "too_close_to_tell": 9}, "mean_difference": -0.11, "mean_absolute_difference_as_percent_of_the_mean_size": 66.4, "mean_absolute_difference_in_changes_between_members_as_percent_of_their_mean_size": 150.8}}}]}